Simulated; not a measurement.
{"formula": "Tl2MnF5·H2O", "space_group": "Cmcm", "property": "magnetic ground state among collinear orders", "method": {"name": "r²SCAN+U+rVV10 (U = 1.7 eV on Mn)", "program": "dft", "known_error": "On oxides and halides with a U in our tests, it told rightly whether a magnet has a net moment or is an antiferromagnet in 158 of 184, missed measured ordered moments by 0.3 μB on average, and gave an order to 10 of 11 that really have none. Its competing phases and elements may have used one too. Put on one zero, their energies agreed within 0.13 meV per atom in nine of ten, but about one magnetic run in fifty ended in another state."}, "notes": ["The moments are spins alone, and a site's is that within a sphere whose radius is about 0.4 of its atom's shortest bond.", "The values with spin–orbit coupling rest on a further run, with no atom moved and the spins started along c. All the others leave it out.", "In our tests on five chlorides and bromides, the gap in r²SCAN with a U was up to 1.5 eV too narrow. We have tested no fluoride, whose gap may be several eV too narrow."], "caution": "Some of these results are doubtful; see the notes after them.", "structure": {"cell": {"a": 9.336, "b": 7.719, "c": 8.394}, "sites": [["Tl", "8g", 0.2112, 0.293, 0.25], ["Mn", "4a", 0, 0, 0], ["O", "4c", 0, 0.5426, 0.25], ["H", "8f", 0, 0.3816, 0.6565], ["F", "4c", 0, -0.0048, 0.25], ["F", "8e", 0.1988, 0, 0], ["F", "8f", 0, 0.243, 0.005]], "relaxed_in": "r²SCAN+U+rVV10 (U = 1.7 eV on Mn)", "starting_structure": "a calculated one from the Materials Project"}, "values": {"magnetic_order": "antiferromagnetic", "kind_of_order_is_decided_in_this_method": true, "net_moment_μB_per_formula_unit": 0.0, "site_moments_μB": {"Mn": [3.28, -3.28]}, "with_spin_orbit": {"sizes_of_spin_moments_μB": {"Mn": 3.28}}, "without_it_on_the_same_k_points": {"sizes_of_spin_moments_μB": {"Mn": 3.28}}, "list_of_orders": [{"order": "spins opposed in all of the Mn–Mn pairs at 4.21 Å and all at 6.05 Å", "energy_meV_per_magnetic_atom": -40}, {"order": "spins opposed in all of the Mn–Mn pairs at 4.21 Å and half at 6.05 Å", "energy_meV_per_magnetic_atom": -40}, {"order": "the ground state's order (spins opposed in all of the Mn–Mn pairs at 4.21 Å and none at 6.05 Å)", "energy_meV_per_magnetic_atom": -40}, {"order": "spins opposed in half of the Mn–Mn pairs at 4.21 Å and all at 6.05 Å", "energy_meV_per_magnetic_atom": -20}, {"order": "parallel spins", "energy_meV_per_magnetic_atom": 0}]}, "ground_state": {"method": "r²SCAN+U+rVV10", "program": "dft", "energy_above_hull_meV_per_atom": 0}, "notes_on_the_results": {"notes": ["By their coarse meshes of k-points, the list's energies can be several meV off.", "Spins are opposed in all of the Mn–Mn pairs at 4.20 Å and in none at 6.06 Å. The spins form alternating (001) layers, 4.2 Å apart. The pairs that F bridges at over 140° are Mn–F–Mn at 4.20 Å (178°), all opposed.", "This is the lowest state found from 14 collinear starts. The list's distances and energies, per Mn, are from rougher runs with fewer k-points, on the structure relaxed from parallel spins. With the two compared states relaxed and with the full k-points, this state lies 40 meV per Mn below parallel spins. The order that is lowest in the list has no final run to set against this one, so the pattern of the opposed spins is in doubt. The list leaves out further states, from −20 up.", "The electrons with a U may settle in several states, and this is the lowest that a search found in this cell."]}}